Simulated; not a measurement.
{"material": "amorphous SiO₂/largely crystalline HfO₂ with an oxide layer of 75% La and 25% Tc", "family": "dipole layers between amorphous silica and largely crystalline hafnia", "design": {"dopant": "La", "codopant": "Tc", "share": 25}, "added_cations_1e14_per_cm2": {"La": 5.44, "Tc": 1.81}, "method": "Learned potentials made this structure. NEP89 quenched the two films, and PET-MAD relaxed them, and then, with every mass set to 25 u, melted the middle of the stack at 5000 K, held it at 3200 K for 4.5 ps, cooled it to 1400 K in 9 ps and then to 100 K, and relaxed it. r²SCAN at 500 eV (PAW, Γ point, dipole correction) then relaxed it for up to 12 steps, towards 0.12 eV/Å. Atoms tagged 0 stayed where the potentials put them, and those tagged 2 moved as one body. The undoped stacks' and crystalline oxides' values were calculated beforehand in the DFT code, with the same PAW files. A threshold shift is the vacuum step of a blank, which is the same stack with a layer of HfO₂, less this stack's. In trials with Tc alone, no chain of bonds joined the silica to the hafnia in 8 of 11 cells. The shift of such a cell is that of two separate faces with the oxide between them, and not of a bonded gate stack.", "check_against_measurements": "This method missed its check: for six elements, differences between mean shifts were 0.32 V off, where 0.25 was allowed and predicting no change gives 0.44. That supports a large change's direction, and not its size. The other quantities are unchecked. No measured shift was compared for Tc.", "limits": "There is no silicon channel, gate metal or fixed charge, and the layer was put at the interface by hand. The potentials have no explicit long-range electrostatics. PET-MAD's energies favour large dipoles more than r²SCAN's do, so it probably exaggerates differences between layers. The slab's free faces can set its gap. The melt's height is fixed by an assumed volume for each oxide, which the added thickness mostly repeats.", "note": "This is one small glass. Its step scatters from glass to glass by 0.6 to 1.2 V, depending on the layer, so only the mean of many is a prediction. A state's shares are as the DFT code divides it among the atoms, and another division would give other shares.", "zero_of_the_shifts": "The blank only adds HfO₂ to HfO₂, which should shift nothing, yet its vacuum step lies 0.26 ± 0.05 V from that of the stack with no layer, for an unknown cause. So the zero of these shifts is unsure by about that much, and those from the blank were mostly more negative than the measured ones.", "threshold_shift_of_all_cells_V": {"mean": -0.511, "standard_error": 0.071, "cells": 113, "mean_from_the_stack_with_no_layer": -0.247}, "r2SCAN": {"vacuum_step_hafnia_less_silica_eV": -1.072, "slab_gap_eV": 1.295, "highest_filled_state_shares": {"O": 0.94, "Si": 0.0, "Hf": 0.04, "La": 0.02, "Tc": 0.0}, "lowest_empty_state_shares": {"O": 0.46, "Si": 0.01, "Hf": 0.0, "La": 0.02, "Tc": 0.51}, "threshold_shift_V": -0.823, "largest_force_left_eV_per_angstrom": 0.512, "dopants": {"La": {"effective_coordination_number": 6.15, "oxygen_bond_angstrom": 2.455, "share_of_its_oxygens_on_Si": 0.3, "share_of_its_oxygens_on_Hf": 0.58}, "Tc": {"effective_coordination_number": 4.2, "oxygen_bond_angstrom": 1.75, "share_of_its_oxygens_on_Si": 0.22, "share_of_its_oxygens_on_Hf": 0.0}}, "Si_O_Si_bridges": 43, "oxygens_on_one_Si": 10, "O_O_bonds": 0}, "structure_from_the_learned_potentials": {"cell_angstrom": [10.5, 10.5, 30.0], "elements": "O O O O Si Si O Si Si Si Si O O Si O O O O Si O O O Si O O O Si Si O Si Si Si Si O O O O Si O O O Si O Si O O O O Si O O O O O O Si Si O Si O O O O O Si O O O O Si O O Hf O O O O O O O O O O O O O O Hf O Hf O Hf O O Hf O O O O O Hf Hf O Hf O O O O O Hf O Hf Hf Hf O Hf O Hf O Hf O O O O O O Hf Hf Hf O Hf O O O Hf Hf Hf O O O O Hf Hf O La O O O O O La O O La O O Tc La La O O O O Tc La O O O", "tags": "111001101011111101001001001001000101011101111011100000110100111010100101112111121122211222112212121121212222222112221212121211122212112121121112111111111111111111111111", "positions_angstrom": [[3.174, 2.494, 21.342], [9.303, 7.725, 10.958], [9.208, 5.885, 16.991], [1.158, 9.436, 7.108], [10.282, 9.322, 7.914], [6.862, 5.659, 12.096], [0.376, 6.625, 13.515], [3.871, 9.848, 6.422], [1.433, 6.533, 12.319], [7.702, 5.45, 6.374], [3.929, 0.175, 9.33], [4.281, 6.87, 10.721], [0.721, 6.957, 9.255], [8.287, 8.343, 12.048], [7.153, 9.216, 11.292], [9.137, 2.428, 17.541], [6.388, 6.367, 6.175], [1.704, 2.345, 11.203], [8.786, 3.986, 8.767], [4.925, 8.612, 6.252], [10.253, 4.472, 9.204], [4.45, 1.598, 8.744], [5.206, 7.167, 6.935], [0.928, 3.213, 13.558], [5.641, 7.363, 8.5], [8.546, 9.056, 5.334], [4.298, 6.913, 12.362], [4.771, 2.083, 7.231], [7.656, 3.997, 5.639], [1.041, 5.395, 9.532], [1.164, 9.407, 5.496], [3.706, 4.853, 7.831], [9.131, 0.048, 5.737], [4.839, 4.92, 9.001], [3.899, 6.18, 6.895], [7.928, 3.426, 9.989], [9.299, 10.493, 7.367], [7.955, 2.836, 11.476], [0.221, 1.054, 15.601], [7.551, 4.196, 12.388], [9.624, 7.906, 7.454], [0.506, 2.303, 12.344], [0.812, 0.608, 12.523], [9.497, 2.079, 15.99], [5.113, 10.35, 10.408], [0.422, 7.996, 5.088], [2.526, 0.139, 10.145], [6.73, 5.96, 10.518], [5.381, 6.293, 9.68], [3.931, 3.467, 6.999], [6.352, 2.299, 7.098], [4.395, 0.877, 6.187], [0.125, 0.099, 5.031], [2.744, 9.601, 5.238], [3.687, 0.881, 15.018], [2.193, 0.808, 11.564], [9.46, 7.758, 5.818], [8.885, 9.329, 13.157], [7.792, 2.586, 6.445], [8.871, 6.288, 5.598], [7.043, 1.496, 11.476], [9.467, 2.486, 11.907], [7.762, 6.883, 12.746], [8.246, 1.367, 5.455], [6.24, 0.047, 11.57], [8.867, 2.793, 7.656], [1.24, 5.374, 11.163], [2.251, 5.004, 8.529], [7.91, 5.144, 7.979], [0.246, 8.067, 10.327], [3.472, 9.816, 8.01], [0.051, 9.44, 9.5], [4.714, 4.151, 20.831], [7.688, 9.18, 17.356], [1.526, 9.404, 24.966], [3.224, 9.333, 21.221], [3.04, 0.837, 19.268], [5.633, 2.337, 20.764], [5.863, 5.916, 21.278], [6.769, 5.906, 24.969], [0.33, 9.623, 20.514], [3.244, 5.903, 21.229], [1.841, 7.654, 23.15], [9.584, 9.409, 24.917], [9.58, 5.913, 24.924], [0.455, 8.86, 17.06], [0.804, 4.432, 19.769], [5.621, 0.656, 24.538], [4.371, 4.164, 22.956], [8.213, 5.91, 23.447], [3.459, 7.509, 19.068], [4.587, 7.668, 20.818], [4.371, 0.657, 22.951], [7.096, 4.158, 23.153], [10.294, 4.298, 17.76], [7.095, 0.658, 23.153], [0.862, 7.157, 19.842], [4.327, 5.916, 24.914], [8.742, 5.9, 21.313], [8.717, 4.393, 19.231], [5.625, 4.158, 24.541], [4.539, 0.59, 20.72], [7.095, 7.658, 23.156], [7.212, 5.948, 19.796], [1.844, 0.656, 23.149], [9.623, 0.658, 22.963], [9.583, 2.408, 24.918], [6.77, 9.408, 24.969], [1.841, 4.16, 23.144], [2.959, 9.406, 23.433], [4.328, 9.409, 24.906], [2.284, 5.863, 19.192], [7.066, 9.398, 19.41], [0.378, 0.656, 24.544], [9.622, 4.16, 22.964], [5.62, 7.657, 24.542], [5.619, 2.764, 13.784], [0.379, 4.157, 24.545], [8.982, 7.969, 15.314], [0.376, 7.655, 24.548], [5.822, 2.487, 16.542], [1.525, 5.903, 24.967], [8.405, 0.461, 19.314], [1.526, 2.41, 24.96], [1.345, 2.773, 17.692], [5.73, 9.402, 21.03], [2.085, 2.574, 19.56], [2.961, 5.908, 23.436], [8.211, 9.408, 23.445], [4.328, 2.409, 24.905], [9.72, 3.956, 20.913], [6.769, 2.408, 24.965], [5.723, 0.331, 18.979], [6.053, 4.466, 19.203], [8.213, 2.408, 23.444], [9.267, 7.904, 17.292], [2.96, 2.409, 23.431], [4.61, 8.382, 12.862], [8.437, 2.438, 21.312], [9.623, 7.655, 22.963], [0.37, 2.127, 20.572], [9.861, 7.836, 20.891], [9.549, 0.626, 20.868], [4.37, 7.656, 22.953], [7.034, 2.35, 18.771], [5.136, 9.281, 15.305], [6.095, 7.545, 19.304], [2.904, 6.347, 12.935], [2.639, 9.034, 14.32], [3.406, 0.449, 12.536], [9.19, 5.613, 14.64], [1.316, 8.025, 11.558], [4.056, 4.291, 15.426], [2.033, 2.764, 15.494], [8.199, 1.585, 15.188], [3.412, 4.105, 19.245], [5.622, 3.597, 15.237], [0.322, 9.354, 14.515], [1.963, 9.271, 18.904], [5.838, 0.04, 13.171], [1.409, 5.504, 17.449], [8.642, 7.626, 19.299], [10.117, 3.642, 15.716], [4.099, 9.951, 14.064], [7.391, 9.951, 15.112], [5.416, 5.779, 12.804], [8.392, 9.337, 21.324], [6.872, 4.795, 15.25]]}, "structure_after_r2SCAN": {"cell_angstrom": [10.5, 10.5, 30.0], "elements": "O O O O Si Si O Si Si Si Si O O Si O O O O Si O O O Si O O O Si Si O Si Si Si Si O O O O Si O O O Si O Si O O O O Si O O O O O O Si Si O Si O O O O O Si O O O O Si O O Hf O O O O O O O O O O O O O O Hf O Hf O Hf O O Hf O O O O O Hf Hf O Hf O O O O O Hf O Hf Hf Hf O Hf O Hf O Hf O O O O O O Hf Hf Hf O Hf O O O Hf Hf Hf O O O O Hf Hf O La O O O O O La O O La O O Tc La La O O O O Tc La O O O", "tags": "111001101011111101001001001001000101011101111011100000110100111010100101112111121122211222112212121121212222222112221212121211122212112121121112111111111111111111111111", "positions_angstrom": [[2.882, 1.45, 21.345], [9.183, 7.574, 10.805], [9.11, 5.008, 16.966], [1.158, 9.436, 7.108], [10.282, 9.322, 7.914], [6.785, 5.502, 12.076], [0.337, 6.274, 13.524], [3.871, 9.848, 6.422], [1.392, 6.417, 12.331], [7.702, 5.45, 6.374], [3.901, 0.187, 9.332], [4.37, 6.981, 10.825], [0.737, 6.926, 9.256], [8.24, 8.138, 11.981], [7.117, 9.123, 11.342], [9.003, 1.377, 17.664], [6.388, 6.367, 6.175], [1.714, 2.458, 11.363], [8.786, 3.986, 8.767], [4.925, 8.612, 6.252], [10.246, 4.456, 9.218], [4.45, 1.598, 8.744], [5.206, 7.167, 6.935], [0.632, 3.219, 13.687], [5.641, 7.363, 8.5], [8.546, 9.056, 5.334], [4.348, 6.869, 12.476], [4.771, 2.083, 7.231], [7.656, 3.997, 5.639], [1.048, 5.366, 9.527], [1.164, 9.407, 5.496], [3.706, 4.853, 7.831], [9.131, 0.048, 5.737], [4.78, 4.96, 9.042], [3.899, 6.18, 6.895], [7.923, 3.374, 9.967], [9.299, 10.493, 7.367], [7.922, 2.727, 11.428], [0.37, 0.409, 15.642], [7.518, 4.06, 12.38], [9.624, 7.906, 7.454], [0.448, 2.269, 12.42], [0.812, 0.617, 12.519], [9.422, 1.021, 16.116], [5.075, 10.275, 10.398], [0.422, 7.996, 5.088], [2.483, 0.271, 10.118], [6.697, 5.848, 10.504], [5.361, 6.323, 9.714], [3.931, 3.467, 6.999], [6.352, 2.299, 7.098], [4.395, 0.877, 6.187], [0.125, 0.099, 5.031], [2.744, 9.601, 5.238], [3.636, 1.073, 14.924], [2.175, 0.882, 11.581], [9.46, 7.758, 5.818], [8.909, 8.916, 13.188], [7.792, 2.586, 6.445], [8.871, 6.288, 5.598], [7.003, 1.397, 11.438], [9.426, 2.393, 11.886], [7.654, 6.738, 12.711], [8.246, 1.367, 5.455], [6.197, -0.045, 11.57], [8.867, 2.793, 7.656], [1.304, 5.296, 11.138], [2.251, 5.004, 8.529], [7.91, 5.144, 7.979], [0.168, 7.994, 10.321], [3.472, 9.816, 8.01], [0.026, 9.388, 9.512], [4.413, 3.089, 20.833], [7.25, 8.046, 17.297], [1.235, 8.343, 24.968], [2.922, 8.271, 21.22], [2.727, -0.186, 19.287], [5.342, 1.284, 20.749], [5.555, 4.865, 21.301], [6.477, 4.844, 24.971], [0.011, 8.572, 20.53], [2.924, 4.853, 21.215], [1.549, 6.592, 23.151], [9.292, 8.347, 24.918], [9.289, 4.852, 24.925], [0.139, 8.037, 17.132], [0.468, 3.432, 19.785], [5.33, -0.405, 24.539], [4.08, 3.102, 22.958], [7.922, 4.848, 23.449], [3.149, 6.447, 19.069], [4.274, 6.617, 20.826], [4.079, -0.405, 22.953], [6.805, 3.097, 23.155], [9.921, 3.311, 17.791], [6.804, -0.404, 23.155], [0.516, 6.118, 19.747], [4.035, 4.855, 24.916], [8.43, 4.853, 21.312], [8.385, 3.388, 19.217], [5.333, 3.096, 24.542], [4.239, -0.439, 20.717], [6.803, 6.596, 23.157], [6.882, 4.911, 19.814], [1.552, -0.405, 23.151], [9.332, -0.404, 22.965], [9.291, 1.346, 24.92], [6.478, 8.346, 24.971], [1.55, 3.098, 23.145], [2.667, 8.344, 23.435], [4.036, 8.347, 24.908], [1.983, 4.816, 19.196], [6.72, 8.347, 19.368], [0.087, -0.406, 24.546], [9.331, 3.098, 22.966], [5.329, 6.596, 24.543], [5.573, 2.69, 13.727], [0.088, 3.095, 24.546], [8.842, 7.118, 15.293], [0.085, 6.593, 24.549], [6.153, 2.183, 16.386], [1.234, 4.841, 24.969], [8.097, -0.633, 19.279], [1.234, 1.348, 24.962], [1.056, 1.834, 17.744], [5.42, 8.363, 21.006], [1.754, 1.536, 19.587], [2.67, 4.846, 23.438], [7.92, 8.346, 23.447], [4.037, 1.347, 24.907], [9.386, 2.903, 20.914], [6.478, 1.346, 24.966], [5.408, -0.686, 18.955], [5.747, 3.414, 19.224], [7.922, 1.346, 23.445], [8.975, 6.996, 17.29], [2.669, 1.348, 23.433], [4.858, 8.159, 13.245], [8.114, 1.379, 21.294], [9.332, 6.593, 22.965], [0.04, 1.091, 20.585], [9.539, 6.792, 20.877], [9.216, -0.429, 20.861], [4.079, 6.594, 22.955], [6.747, 1.296, 18.724], [4.872, 9.49, 15.499], [5.76, 6.484, 19.31], [2.878, 6.417, 12.948], [2.573, 9.209, 14.151], [3.459, 0.483, 12.444], [9.256, 4.858, 14.551], [1.134, 7.921, 11.634], [4.0, 3.908, 15.686], [1.808, 2.53, 15.714], [8.324, 0.011, 15.492], [3.1, 3.058, 19.256], [5.588, 3.373, 15.258], [0.152, 8.775, 14.712], [1.679, 8.244, 18.958], [5.768, -0.037, 13.174], [1.233, 4.372, 17.348], [8.317, 6.612, 19.283], [9.646, 2.671, 15.75], [4.04, 10.092, 14.093], [7.056, 8.676, 14.96], [5.337, 5.574, 12.774], [8.083, 8.282, 21.327], [6.748, 4.659, 15.218]]}, "run_times": ["melt and quench of 2 cells with the learned potential PET-MAD, 64 runs (168 atoms): 2,134 to 11,784 s each on 4 vCPUs (AMD EPYC, Intel Xeon).", "r²SCAN relaxation, 128 runs (168 atoms): 155 to 1,141 s each on 16 vCPUs (AMD EPYC, Intel Xeon).", "HSE06 single point, 4 runs (168 atoms): 984 to 2,833 s each on 16 vCPUs (AMD EPYC, Intel Xeon)."]}